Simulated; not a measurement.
{"formula": "MnPS3", "space_group": "R-3", "property": "dielectric response", "method": {"name": "PBEsol+U (U = 3.9 eV on Mn) perturbation theory, at 0 K, in its magnetic order", "program": "dft", "known_error": "In our tests of PBEsol on magnetic insulators, nearly all with a U, the electronic permittivity was typically 17% above the measured one (17 crystals, whose mean errors ran from 5 to 40%), and the static one typically 15% off, mostly too high, and at worst by about 43% (19, many measured at room temperature), but no tested crystal was made of layers or chains."}, "notes": ["The indices and the reflectance, at normal incidence, hold well below the gap and above the vibrations, and the polarisability is by Clausius and Mossotti's relation. A single permittivity is a mean over directions, and the single index and the reflectance follow from the mean electronic permittivity. The principal indices are listed lowest first, and the birefringence is their spread.", "Tensors have x along a and y in the plane of a and b, and a Born tensor is that of the atom at its site's listed position, with a row for each direction of the field.", "The listed frequencies are harmonic, at Γ and transverse, with each degenerate set given once. Stability away from Γ wasn't calculated.", "The remaining notes are on the crystal's structure and ground state.", "Without a U, the gap in r²SCAN+rVV10 of a compound with moments on an open d shell can be several times too narrow.", "r²SCAN+rVV10 can choose the wrong magnetic order, or give one to a crystal that really has none."], "values": {"static_permittivity": 9.33, "electronic_permittivity": 5.95, "ionic_permittivity": 3.38, "refractive_index": 2.44, "principal_refractive_indices": [2.027, 2.62, 2.62], "birefringence": 0.593, "reflectance_below_the_gap": 0.175, "electronic_polarisability_Å3_per_formula_unit": 15.7, "static_permittivity_tensor": [[11.8, 0, 0], [0, 11.8, 0], [0, 0, 4.48]], "electronic_permittivity_tensor": [[6.86, 0, 0], [0, 6.86, 0], [0, 0, 4.11]], "born_charges_e": [{"site": "Mn", "mean": 2.13, "tensor": [[2.62, 0, 0], [0, 2.62, 0], [0, 0, 1.13]]}, {"site": "P", "mean": 2.2, "tensor": [[2.99, 0, 0], [0, 2.99, 0], [0, 0, 0.6]]}, {"site": "S", "mean": -1.44, "tensor": [[-1.63, 0.45, -0.09], [0.45, -2.11, 0.13], [0.02, -0.05, -0.58]]}], "infrared_active_frequencies_cm-1": [148, 149, 177, 181, 241, 305, 435, 557], "permittivity_that_each_adds": [0.04, 1.13, 1.28, 0.0, 0.37, 0.07, 0.02, 0.49], "other_optical_frequencies_cm-1": [62, 110, 146, 197, 215, 231, 260, 368, 554, 558], "highest_polar_longitudinal_frequency_cm-1": 588}, "measured": ["Measured on MnPS3 (monoclinic layered, C2/m): highest zone-centre phonon 580.2 cm⁻¹ (single crystal, 300 K, Raman)."], "structure": {"cell": {"a": 6.033, "c": 19.332}, "sites": [["Mn", "6c", 0, 0, 0.1672], ["P", "6c", 0, 0, 0.4431], ["S", "18f", 0.0016, 0.3264, 0.5836]], "relaxed_in": "r²SCAN+rVV10", "starting_structure": "a calculated one from the Alexandria database"}, "ground_state": {"method": "r²SCAN+rVV10", "program": "dft", "energy_above_hull_meV_per_atom": 0, "magnetic_order": "antiferromagnetic"}, "notes_on_the_results": {"notes": ["Perturbation theory here doesn't take r²SCAN+rVV10 with spin, so the crystal was relaxed again in PBEsol+U, with a U of 3.9 eV on Mn. These results are for that crystal, and the structure that is given is the one from which it began. The new cell is 4.2% larger, and its gap on the k-mesh is 2.40 eV.", "Of the 3.38 that the ions add to the mean permittivity, 1.28 comes from the vibration at 177 cm⁻¹ (kinetic energy 88% S and 12% Mn), 1.13 from that at 149 cm⁻¹ (55% Mn, 33% S and 13% P) and 0.49 from that at 557 cm⁻¹ (61% P and 39% S). The polar vibrations' mean frequency, weighted by what each adds and taken over inverse squares, is 183 cm⁻¹.", "The lowest optical vibration's kinetic energy is 61% Mn and 39% S, and the highest one's 80% P and 20% S.", "The structure's symmetry forbids piezoelectricity."]}, "run_times": {"this_property": ["PBEsol+U single point (10 atoms, 4×4×4 k-mesh, spin-polarised): 11 s on 4 vCPUs (Intel Xeon).", "PBEsol+U relaxation (10 atoms, 4×4×4 k-mesh, spin-polarised, 8 steps): 69 s on 4 vCPUs (Intel Xeon).", "PBEsol+U relaxation (10 atoms, 196 k-points, spin-polarised, 2 steps): 23 s on 16 vCPUs (Intel Xeon).", "PBEsol+U single point with band energies, 3 runs (10 atoms, 196 k-points, spin-polarised): from 18 s (bands at 45 k-points) to 21 s (bands at 65 k-points) on 16 vCPUs (AMD EPYC), summing to 58 s.", "PBEsol+U DFPT Γ-point phonons, permittivity and Born charges with their ground state (10 atoms, 81 k-points, 200-point k-mesh for the field's response in a reduced basis, spin-polarised): 6.4 min on 16 vCPUs (AMD EPYC).", "Together these used 2.1 vCPU-hours."]}}